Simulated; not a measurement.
{"formula": "Rb2SnBr6", "space_group": "Fm-3m", "property": "relaxed structure and ground state", "method": {"name": "vdW-DF3-opt2", "program": "VASP 6.6.1", "in_general": "The crystal is relaxed with density functional theory in VASP, a plane-wave PAW code, using vdW-DF3-opt2, a nonlocal van der Waals functional, with spin. DFT starts from a learned potential's guess (PET-MAD or PET-OMat) where that lies near the starting structure, and from the starting structure too where the guess goes far. A few collinear magnetic orders are tried wherever a moment survives, and the relaxation keeps the starting symmetry unless such an order lowers it. All this is at 0 K, for perfectly ordered crystals, without zero-point energy, spin–orbit coupling or a Hubbard U. VASP gives the energies, forces and stresses, and our own optimiser moves the atoms and the cell, with the stress corrected for the finite cutoff."}, "values": {"volume_Å3_per_atom": 32.95, "density_g_per_cm3": 4.31, "formation_energy_eV_per_atom": -1.233, "band_gap_eV": 0.9, "least_direct_gap_eV": 0.9, "magnetic_order": "none"}, "structure": {"cell": {"a": 10.585}, "sites": [["Rb", "8c", 0.25, 0.25, 0.25], ["Sn", "4a", 0, 0, 0], ["Br", "24e", 0.2488, 0, 0]], "relaxed_in": "vdW-DF3-opt2", "starting_structure": "a calculated one from the Materials Project", "before_relaxation": {"space_group": "Fm-3m", "cell": {"a": 10.782}, "sites": [["Rb", "8c", 0.25, 0.25, 0.25], ["Sn", "4a", 0, 0, 0], ["Br", "24e", 0.2432, 0, 0]]}}, "notes_on_the_results": {"notes": ["Relaxed Rb₂SnBr₆: space group Fm-3m, 9 atoms in the primitive cell, 32.95 Å³ per atom, 4.31 g/cm³", "Neighbours: Rb has 12 Br at 3.74 Å [RbBr₁₂ cuboctahedron]. Sn has 6 Br at 2.63 Å [SnBr₆ octahedron]. Br has 1 Sn at 2.63 Å and 4 Rb at 3.74 Å.", "Formation energy: −1.233 eV per atom, from bcc Rb (space group Im-3m), white Sn (space group I4_1/amd; vdW-DF3-opt2 puts this form 13 meV per atom lower than grey Sn) and solid Br₂ (space group Cmce).", "Magnetism: no moments survive from a start with parallel spins.", "Band gap (vdW-DF3-opt2): 0.90 eV, direct, at Γ."]}, "run_times": {"this_calculation": ["VASP, vdW-DF3-opt2 single point, 2 runs (9 atoms): 24 s (16 k-points, spin-polarised, light settings) and 50 s (4×4×4 k-mesh) on 16 vCPUs.", "The learned potential PET-OMat, finite-difference Hessian to precondition DFT's relaxation, 2 runs (9 atoms): 8 to 9 s each on 4 vCPUs (AMD EPYC).", "VASP, vdW-DF3-opt2 relaxation, 2 runs (9 atoms): 91 s (3×3×3 k-mesh, 3 steps) and 2.7 min (16 k-points, 4 steps) on 16 vCPUs.", "VASP, vdW-DF3-opt2 single point with band energies (9 atoms, 4×4×4 k-mesh, bands at 34 k-points): 94 s on 16 vCPUs (AMD EPYC).", "Together these used 1.9 vCPU-hours."]}}